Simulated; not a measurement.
{"formula": "SnMoO4", "space_group": "I4_1md", "property": "magnetic moments under pressure", "method": {"name": "r²SCAN, from cells of slightly less and more volume with the shape and atoms relaxed, at 0 K", "program": "dft", "known_error": "In our tests of r²SCAN on three strongly magnetic metals, the net moment's fall with pressure was within 12% of the measured one in two of them, but three times too small in YFe₂, and in 29 crystals whose d ln m/d ln V was 1 or more, another meta-GGA found no magnetic order in half, and typically differed by a factor of two in the rest."}, "notes": ["The values leave out spin–orbit coupling.", "The remaining notes are on the crystal's structure and ground state.", "Without a U, r²SCAN can turn an insulating oxide or halide with moments into a metal.", "r²SCAN can give a metal moments that are too large, or that the real one lacks, and can choose the wrong order."], "values": {"log_moment_slope_with_log_volume": 0.27, "hydrostatic_bulk_modulus_GPa": 227}, "structure": {"cell": {"a": 6.639, "c": 6.411}, "sites": [["Sn", "4a", 0, 0, 0], ["Mo", "4a", 0, 0, 0.5002], ["O", "8b", 0, 0.1931, 0.2509], ["O", "8b", 0, 0.1977, 0.7454]], "relaxed_in": "r²SCAN", "starting_structure": "a calculated one, made by putting other elements into a structure from the Materials Project or the Crystallography Open Database and relaxing it with the learned potential PET-OMat"}, "ground_state": {"method": "r²SCAN", "program": "dft", "energy_above_hull_meV_per_atom": 72, "magnetic_order": "ferromagnetic"}, "notes_on_the_results": {"notes": ["With 2% less and more volume (steps of 0.02 in ln V), and the shape and atoms relaxed, in the same magnetic order, the pressure changes by +4.76 and −4.33 GPa, which is a bulk modulus of 227 GPa. Each 1% of volume changes a by 0.40% and c by 0.20%.", "The integral of the spin density's size, which is 0.35 μB per atom, changes by −0.52% when squeezed and by +0.55% when stretched, so d ln m/d ln V is 0.27. The net moment doesn't change."]}, "run_times": {"this_property": ["r²SCAN relaxation in a fixed cell, 5 runs (12 atoms, 9×9×9 k-mesh, spin-polarised): from 19 s (1 step) to 36 s (4 steps) on 16 vCPUs (AMD EPYC), summing to 2.1 min."]}}